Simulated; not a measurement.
{"formula": "CuMnGeS4", "space_group": "Imma", "property": "Bader charges", "method": {"name": "r²SCAN, with Bader's analysis of the density", "program": "our DFT code", "known_error": "In our tests on over 100 crystals, our DFT code's and VASP's mean charges of an element differed by 0.01 e in the median, and by about 0.3 e at most, in perchlorates, where our DFT code's match a calculation with all the electrons."}, "notes": ["A Bader charge is not an oxidation state: in a salt it's usually smaller, and in an alloy it also counts how the atoms share the space.", "Our own script averages the atoms' charges, and gives any maximum of the density on a bond between two like atoms of a non-metal or metalloid to those atoms.", "Electrons between the atoms, as in an electride, count as an atom's unless the density has a maximum there.", "The remaining notes are on the crystal's structure and ground state.", "Without a U, r²SCAN can turn an insulating sulfide or selenide with moments into a metal, as r²SCAN did GaV₄S₈ in our tests, though most such metals had no gap in HSE06 either.", "r²SCAN can give a metal moments that are too large, or that the real one lacks, and can choose the wrong order."], "values": {"mean_charges_e": {"Cu": 0.61, "Mn": 1.32, "Ge": 1.34, "S": -0.82}, "mean_basin_volumes_Å3": {"Cu": 13.7, "Mn": 9.8, "Ge": 11.4, "S": 22.3}}, "structure": {"cell": {"a": 7.064, "b": 7.102, "c": 9.876}, "sites": [["Cu", "4e", 0, 0.25, 0.6307], ["Mn", "4c", 0.25, 0.25, 0.25], ["Ge", "4a", 0, 0, 0], ["S", "8h", 0, 0.0142, 0.2433], ["S", "8i", 0.2409, 0.25, 0.0081]], "relaxed_in": "r²SCAN", "starting_structure": "a calculated one from the Alexandria database"}, "ground_state": {"method": "r²SCAN", "program": "our DFT code", "energy_above_hull_meV_per_atom": 52, "magnetic_order": "ferromagnetic"}, "run_times": {"this_property": ["Our DFT code, r²SCAN single point with Bader charges (14 atoms, 7×7×7 k-mesh, spin-polarised): 49 s on 16 vCPUs (AMD EPYC)."]}}